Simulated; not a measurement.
{"formula": "MgMn2V2O8", "space_group": "Amm2", "property": "phonon spectrum", "method": {"name": "harmonic phonons by finite displacements in r²SCAN+U", "program": "The DFT code for the forces and phonopy 4.13 for the interpolation, with our own scripts for the force constants and sums", "known_error": "In our tests of r²SCAN on magnetic insulators, mostly with a U, the highest optical frequency at Γ, without any longitudinal shift, was typically 1% from the measured one and at worst 35% (17 crystals), and the entropy, which lacks the spins' part, up to 22% too low (4)."}, "notes": ["The force constants are from frozen waves at 6 distinct wavevectors, on a superlattice that is at least 10 Å across.", "The LO–TO splitting is from Born charges and ε∞ found by perturbation theory with PBEsol+U, on the crystal as relaxed in PBEsol+U, with a U of 3.9 eV on Mn and 2.4 eV on V, so the longitudinal modes and the highest frequency are less sure than the rest.", "The optical frequencies at Γ are without the shift of the longitudinal modes.", "The sums over the modes are given whether or not the crystal survives to each temperature, and leave out anharmonicity, thermal expansion and the spins' part.", "An instability between the calculated wavevectors could be missed, as could a weak one to a uniform strain.", "The Debye temperature is that of a Debye spectrum with the same mean frequency, and can lie far from the usual one, which rests on the sound waves.", "The dispersion's lines are in the reciprocal axes of the conventional cell, and run from Γ up to the wave that doubles the primitive cell. A point with * is interpolated, which is least sure for the lowest branches, and can make a real mode imaginary. At ζ = 0 the longitudinal modes have their shift for that direction.", "Wavevectors q are in the reciprocal axes of the conventional cell.", "The remaining notes are on the crystal's structure and ground state.", "In our tests on oxides of divalent Mn or Ni, the gap in r²SCAN with a U was mostly too narrow, by up to 1.8 eV.", "r²SCAN+U can choose the wrong magnetic order, or give one to a crystal that really has none."], "caution": "The crystal's structure or ground state is in some doubt; see the notes after the results.", "values": {"has_imaginary_modes": false, "highest_frequency_cm-1": 971, "optical_frequencies_at_gamma_cm-1": [83, 83, 139, 146, 154, 165, 166, 175, 183, 226, 228, 243, 258, 288, 291, 303, 321, 332, 333, 362, 367, 368, 391, 399, 411, 433, 506, 520, 674, 723, 763, 771, 778, 827, 925, 933], "highest_longitudinal_frequency_at_gamma_cm-1": 971, "frequencies_at_zone_boundary_cm-1": {"q = (1/2, 0, 0)": [61, 71, 73, 81, 106, 110, 151, 155, 176, 194, 201, 207, 224, 234, 247, 272, 273, 287, 312, 319, 321, 336, 356, 363, 381, 391, 396, 407, 426, 473, 555, 675, 721, 762, 766, 830, 847, 933, 967], "q = (1/2, 0, 1)": [64, 75, 97, 126, 136, 146, 154, 155, 160, 173, 190, 199, 200, 219, 222, 240, 254, 271, 312, 318, 321, 348, 361, 375, 380, 382, 399, 408, 450, 486, 533, 692, 764, 772, 794, 810, 854, 938, 956], "q = (0, 0, 1)": [73, 91, 105, 108, 120, 124, 136, 141, 147, 159, 162, 206, 219, 224, 229, 238, 248, 255, 291, 304, 329, 345, 367, 371, 371, 393, 410, 445, 468, 502, 518, 691, 771, 774, 776, 805, 857, 926, 967], "q = (0, 1/2, 1/2)": [85, 88, 99, 111, 122, 131, 144, 151, 163, 186, 192, 194, 210, 235, 246, 260, 265, 288, 293, 324, 331, 342, 353, 353, 385, 390, 410, 421, 438, 505, 519, 704, 735, 775, 776, 818, 858, 923, 949], "q = (1/2, 1/2, 1/2)": [87, 98, 109, 130, 146, 147, 156, 159, 176, 178, 182, 201, 221, 230, 250, 258, 276, 288, 295, 323, 337, 342, 352, 353, 377, 381, 399, 404, 433, 475, 538, 703, 738, 757, 814, 818, 836, 939, 943]}, "dispersion_cm-1": {"(ζ, 0, 0)": {"ζ = 0": [0, 0, 0, 83, 88, 139, 149, 154, 165, 174, 175, 183, 226, 228, 243, 258, 288, 300, 321, 325, 332, 333, 367, 368, 372, 391, 399, 411, 433, 506, 531, 674, 723, 763, 778, 827, 835, 933, 964], "ζ = 1/4*": [36, 43, 66, 79, 116, 126, 132, 153, 170, 190, 196, 198, 215, 225, 247, 254, 288, 299, 312, 322, 328, 341, 357, 362, 385, 391, 394, 410, 433, 482, 547, 675, 722, 762, 772, 828, 841, 933, 965], "ζ = 1/2": [61, 71, 73, 81, 106, 110, 151, 155, 176, 194, 201, 207, 224, 234, 247, 272, 273, 287, 312, 319, 321, 336, 356, 363, 381, 391, 396, 407, 426, 473, 555, 675, 721, 762, 766, 830, 847, 933, 967]}, "(0, ζ, 0)": {"ζ = 0": [0, 0, 0, 83, 109, 139, 146, 163, 165, 166, 175, 188, 226, 243, 258, 261, 291, 303, 309, 332, 333, 335, 362, 367, 368, 391, 399, 411, 433, 506, 520, 692, 723, 771, 778, 827, 867, 925, 933], "ζ = 1/2*": [77, 81, 92, 117, 133, 134, 141, 152, 164, 172, 196, 198, 217, 250, 254, 257, 259, 278, 282, 325, 332, 346, 354, 363, 374, 381, 410, 422, 439, 505, 519, 709, 735, 775, 779, 818, 858, 923, 944], "ζ = 1": [73, 91, 105, 108, 120, 124, 136, 141, 147, 159, 162, 206, 219, 224, 229, 238, 248, 255, 291, 304, 329, 345, 367, 371, 371, 393, 410, 445, 468, 502, 518, 691, 771, 774, 776, 805, 857, 926, 967]}, "(0, 0, ζ)": {"ζ = 0": [0, 0, 0, 83, 83, 139, 146, 154, 165, 166, 180, 183, 228, 236, 243, 273, 288, 291, 303, 321, 333, 347, 362, 367, 371, 391, 399, 412, 448, 520, 524, 674, 739, 763, 771, 807, 843, 925, 971], "ζ = 1/2*": [50, 61, 88, 89, 109, 134, 135, 148, 155, 158, 168, 192, 229, 230, 246, 251, 257, 273, 296, 315, 326, 355, 363, 374, 378, 383, 404, 428, 459, 512, 519, 682, 755, 769, 774, 807, 850, 925, 969], "ζ = 1": [73, 91, 105, 108, 120, 124, 136, 141, 147, 159, 162, 206, 219, 224, 229, 238, 248, 255, 291, 304, 329, 345, 367, 371, 371, 393, 410, 445, 468, 502, 518, 691, 771, 774, 776, 805, 857, 926, 967]}}, "density_of_states": {"bin_width_cm-1": 50, "percent_of_modes": [0, 7, 11, 11, 10, 9, 8, 11, 6, 3, 3, 0, 0, 2, 3, 5, 5, 1, 4, 1]}, "mean_frequency_cm-1": 378, "mean_frequency_by_element_cm-1": {"Mg": 302, "Mn": 182, "V": 411, "O": 428}, "debye_temperature_of_the_mean_frequency_K": 725, "widest_gap_cm-1": 119, "branch_groups": [{"branches": 31, "range_cm-1": [0, 555], "kinetic_energy_percent": {"O": 58, "Mn": 19, "V": 13}}, {"branches": 6, "range_cm-1": [674, 867], "kinetic_energy_percent": {"O": 75, "V": 25}}, {"branches": 2, "range_cm-1": [923, 971], "kinetic_energy_percent": {"O": 75, "V": 25}}], "zero_point_energy_meV_per_atom": 70.3, "vibrational_free_energy_meV_per_atom": {"50 K": 70, "100 K": 69, "200 K": 59, "298 K": 43, "600 K": -44, "1000 K": -213}, "vibrational_entropy_J_per_K_mol_atoms": {"50 K": 1.2, "100 K": 4.8, "200 K": 12.9, "298 K": 19.6, "600 K": 34.3, "1000 K": 46.3}, "isochoric_heat_capacity_J_per_K_mol_atoms": {"50 K": 2.9, "100 K": 8.1, "200 K": 15.1, "298 K": 18.6, "600 K": 22.8, "1000 K": 24.1}, "isochoric_specific_heat_at_298_K_J_per_g_K": 0.666, "mean_on_site_force_constant_N_per_m": {"Mg": 168, "Mn": 128, "V": 778, "O": 232}, "rms_displacement_along_one_axis_at_298_K_Å": {"Mg": 0.107, "Mn": 0.087, "V": 0.077, "O": 0.1}, "rms_displacement_along_one_axis_at_0_K_Å": {"Mg": 0.058, "Mn": 0.045, "V": 0.04, "O": 0.061}, "rms_displacement_by_axis_at_298_K_Å": {"Mg": {"a": 0.084, "b": 0.143, "c": 0.083}, "Mn": {"a": 0.082, "b": 0.093, "c": 0.085}, "V": {"a": 0.087, "b": 0.071, "c": 0.072}, "O": {"a": 0.101, "b": 0.104, "c": 0.095}}}, "structure": {"cell": {"a": 6.418, "b": 5.751, "c": 8.754}, "sites": [["Mg", "2a", 0, 0, 0], ["Mn", "4c", 0.2586, 0, 0.3414], ["V", "2a", 0, 0, 0.6893], ["V", "2b", 0.5, 0, 0.9838], ["O", "4c", 0.2067, 0, 0.5769], ["O", "4c", 0.2753, 0, 0.0947], ["O", "4d", 0, 0.2372, 0.822], ["O", "4e", 0.5, 0.2424, 0.8709]], "relaxed_in": "r²SCAN+U (U = 1.7 eV on Mn and 1 eV on V)", "starting_structure": "a calculated one from the Materials Project"}, "ground_state": {"method": "r²SCAN+U", "program": "dft", "energy_above_hull_meV_per_atom": 67, "magnetic_order": "antiferromagnetic"}, "notes_on_the_results": {"notes": ["The zone's boundary is listed only where a wave doubles the cell. The softest mode there has 42% of its kinetic energy on Mg, 25% on Mn, 21% on O and 12% on V, and moves the atoms mostly along b. Mg moves furthest.", "The forces are those of its calculated antiferromagnetic order at 0 K.", "The remaining notes are on the crystal's structure and ground state.", "Learned potentials relaxed some other structures of this formula and put them higher, and DFT didn't calculate them, so one may still be lower."]}, "run_times": {"this_property": ["r²SCAN+U single point, 107 runs (spin-polarised): from 35 s (26 atoms, 96 k-points) to 5.2 min (52 atoms, 48 k-points) on 16 vCPUs, summing to 3.6 h.", "PBEsol+U single point (26 atoms, 36 k-points, spin-polarised): 32 s on 4 vCPUs (Intel Xeon).", "PBEsol+U single point (26 atoms, 120 k-points, spin-polarised): 34 s on 16 vCPUs (Intel Xeon).", "PBEsol+U relaxation (26 atoms, 36 k-points, spin-polarised, 5 steps): 19 s on 16 vCPUs (Intel Xeon).", "PBEsol+U single point with band energies, 2 runs (26 atoms, 120 k-points, spin-polarised): 15 s (bands at 18 k-points) and 80 s (bands at 73 k-points) on 16 vCPUs.", "PBEsol+U DFPT permittivity and Born charges with their ground state (26 atoms, 48 k-points, further k-points of its own for the field's response, spin-polarised): 56 s on 16 vCPUs (Intel Xeon).", "phonopy, phonon spectrum and thermal properties from given force constants (13 atoms): 3 s on 4 vCPUs (AMD EPYC).", "phonopy, phonon density of states from given force constants (13 atoms): 2 s on 4 vCPUs (AMD EPYC).", "phonopy, phonon dispersion from given force constants (13 atoms): 2 s on 4 vCPUs (AMD EPYC).", "Together these used 59 vCPU-hours."]}}